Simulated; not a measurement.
{"formula": "CuAl2O4", "space_group": "I4_1/amd", "property": "magnetic ground state among collinear orders", "method": {"name": "r²SCAN+U (U = 3 eV on Cu)", "program": "dft", "known_error": "It can choose the wrong order, or give one to a crystal that really has none, and on three antiferromagnets of divalent Cu in our tests, r²SCAN with a U made the strongest coupling 1.3 to 1.9 times the measured one. Its competing phases and elements may have used one too. Put on one zero, their energies agreed within 0.13 meV per atom in nine of ten, but about one magnetic run in fifty ended in another state."}, "notes": ["The moments are spins alone, and a site's is that within a sphere whose radius is about 0.4 of its atom's shortest bond.", "In our tests on ten oxides and oxychlorides of divalent Cu, the gap in r²SCAN with a U missed measured ones by 0.4 eV on average, and was from 1.0 too narrow to 0.4 too wide."], "caution": "Some of these results are doubtful; see the notes after them.", "structure": {"origin_choice": 2, "cell": {"a": 5.851, "c": 7.637}, "sites": [["Cu", "4a", 0, 0.75, 0.125], ["Al", "8d", 0, 0, 0.5], ["O", "16h", 0, 0.0377, 0.2534]], "relaxed_in": "r²SCAN+U (U = 3 eV on Cu)", "starting_structure": "a calculated one from the Open Quantum Materials Database"}, "values": {"magnetic_order": "antiferromagnetic", "kind_of_order_is_decided_in_this_method": true, "net_moment_μB_per_formula_unit": 0.0, "site_moments_μB": {"Cu": [0.75, -0.75], "O": [0.04, -0.04]}, "list_of_orders": [{"order": "the ground state's order (spins opposed in half of the Cu–Cu pairs at 3.49 Å and all at 5.63 Å)", "energy_meV_per_magnetic_atom": -4.0}, {"order": "spins opposed in 1/4 of the Cu–Cu pairs at 3.49 Å and half at 5.63 Å", "energy_meV_per_magnetic_atom": -2.5}, {"order": "spins opposed in half of the Cu–Cu pairs at 3.49 Å and half at 5.63 Å", "energy_meV_per_magnetic_atom": -2.5}, {"order": "spins opposed in 3/4 of the Cu–Cu pairs at 3.49 Å and half at 5.63 Å", "energy_meV_per_magnetic_atom": -2.0}, {"order": "parallel spins", "energy_meV_per_magnetic_atom": 0}, {"order": "spins opposed in all of the Cu–Cu pairs at 3.49 Å and none at 5.63 Å", "energy_meV_per_magnetic_atom": 0.3}]}, "ground_state": {"method": "r²SCAN+U", "program": "dft", "energy_above_hull_meV_per_atom": 42}, "notes_on_the_results": {"notes": ["By their coarse meshes of k-points, the list's energies can be several meV off.", "Spins are opposed in half of the Cu–Cu pairs at 3.49 Å. The spins form alternating (100) layers, 2.9 Å apart.", "This is the lowest state found from seven collinear starts. The list's distances and energies, per Cu, are from rougher runs with fewer k-points, on the structure relaxed from parallel spins. With the full k-points, and relaxed only where that promised a gain, this state lies 3.9 meV per Cu below parallel spins. Relaxing this order promised next to no gain, so its structure is the one to which the parallel start relaxed. The list leaves out the state without moments, which lies at +696.", "The electrons with a U may settle in several states, and this is the lowest that a search found in this cell."]}}